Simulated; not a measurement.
{"formula": "HfVInC", "space_group": "P-6m2", "property": "plasma frequency and Fermi velocity", "method": {"name": "r²SCAN", "program": "The DFT code and BoltzTraP2 26.3.1", "known_error": "In our tests on 28 metals, its plasma frequencies missed the measured ones by 13% in the median and were mostly too high, most of all in the magnets Fe and FeSn, at 1.7 and 2.6 times the measured."}, "notes": ["BoltzTraP2 interpolated the bands from 3528 irreducible k-points. The sums over the Fermi surface are at 300 K, without spin–orbit coupling. The plasma frequency is Drude's, unscreened. All electrons are taken to have one mean free path λ, which isn't calculated. Correlations that make electrons heavier are left out.", "These are the figures of the magnetic order that is given, and can change much with that order.", "The remaining notes are on the crystal's structure and ground state.", "r²SCAN can give a metal moments that are too large, or that the real one lacks, and can choose the wrong order."], "structure": {"cell": {"a": 3.183, "c": 14.156}, "sites": [["Hf", "2g", 0, 0, 0.3218], ["V", "2h", "1/3", "2/3", 0.162], ["In", "1a", 0, 0, 0], ["In", "1d", "1/3", "2/3", 0.5], ["C", "2i", "2/3", "1/3", 0.2325]], "relaxed_in": "r²SCAN", "starting_structure": "a calculated one from the Open Quantum Materials Database"}, "values": {"plasma_frequency_eV": 2.7, "rms_fermi_velocity_1e5_m_per_s": 3.74, "resistivity_times_mean_free_path_1e-16_ohm_m2": 28.6, "lowest_plasma_frequency_eV": 1.18, "highest_plasma_frequency_eV": 3.2, "resistivity_times_mean_free_path_along_best_axis_1e-16_ohm_m2": 20.5, "resistivity_times_mean_free_path_along_worst_axis_1e-16_ohm_m2": 137}, "ground_state": {"method": "r²SCAN", "program": "dft", "energy_above_hull_meV_per_atom": 76, "magnetic_order": "antiferromagnetic"}, "notes_on_the_results": {"notes": ["The plasma frequency is 3.20 eV in the ab plane and 1.18 along c, with a root mean square of 2.70. On their own k-mesh, these sums have 0.31 states per eV and atom at the Fermi level.", "The resistivity times λ is 20.5 × 10⁻¹⁶ Ω m² in the ab plane and 137 along c, with a harmonic mean of 28.6."]}, "run_times": {"this_property": ["r²SCAN single point with band energies, 17 runs (16 atoms, 512 k-points, spin-polarised): from 50 s (bands at 54 k-points) to 5.1 min (bands at 588 k-points) on 16 vCPUs, summing to 46 min.", "BoltzTraP2, band interpolation and Boltzmann transport, 5 runs (16 atoms, 22 bands): from 6 s (96 irreducible k-points) to 24 s (1,200 irreducible k-points) on 4 vCPUs, summing to 59 s.", "BoltzTraP2, band interpolation and Boltzmann transport (16 atoms, 22 bands, 3,528 irreducible k-points): 96 s on 32 vCPUs (AMD EPYC).", "Together these used 13 vCPU-hours."]}}